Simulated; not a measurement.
{"formula": "CaMg4Pt2", "space_group": "P4_2/mnm", "property": "electric field gradients and quadrupole couplings", "method": {"name": "r²SCAN", "program": "dft", "known_error": "These runs use's own PAW data, which differ from the ground state's."}, "notes": ["The gradients are for atoms at rest. Vzz is the tensor's principal value of largest size. A coupling is the size of eQVzz/h, for the isotope's tabulated quadrupole moment Q (Stone, IAEA, INDC(NDS)-0833, 2021).", "Spin–orbit coupling is left out, which can move the gradients at and beside Pt. In our tests it moved some heavy elements' by next to nothing, and Bi's in Bi₂Se₃ by over half.", "We haven't compared a gradient at Pt with measurement, so the known error doesn't cover it."], "caution": "Some of these results are doubtful; see the notes after them.", "structure": {"cell": {"a": 8.132, "c": 4.351}, "sites": [["Ca", "2a", 0, 0, 0], ["Mg", "8i", 0.168, 0.585, 0], ["Pt", "4f", 0.2689, 0.2689, 0]], "relaxed_in": "r²SCAN", "starting_structure": "a calculated one from the Alexandria database"}, "values": {"sites": {"Ca": {"Vzz_1e21_V_per_m2": -1.71, "asymmetry": 0.74, "isotope": "43Ca", "quadrupole_coupling_size_MHz": 1.69, "highest_NQR_line_MHz": 0.341}, "Mg": {"Vzz_1e21_V_per_m2": 1.82, "asymmetry": 0.45, "isotope": "25Mg", "quadrupole_coupling_size_MHz": 8.77, "highest_NQR_line_MHz": 2.54}, "Pt": {"Vzz_1e21_V_per_m2": 10.3, "asymmetry": 0.97, "Vzz_axis": "at right angles to c"}}}, "ground_state": {"method": "r²SCAN", "program": "dft", "energy_above_hull_meV_per_atom": 45, "magnetic_order": "none"}, "notes_on_the_results": {"notes": ["At Pt, a coarser mesh of k-points changes the gradient by 10%.", "By Löwdin's projections in the DFT code, Pt's d orbitals hold 9.49 electrons, and dxy + dx²−y² − (dxz + dyz)/2 − dz² is 0.00, with z along the axis of Vzz. These counts move charge from anions to cations, so they compare only between sites with like neighbours, and to about 0.03 electron. A positive imbalance makes Vzz more positive, but uneven p orbitals, which aren't counted, often outweigh it.", "The gradient at Pt is what is left of large parts that cancel.", "At Ca and Mg, a coarser mesh of k-points may change the gradient by up to a quarter, or by 0.04 × 10²¹ V/m² where it is small.", "Where the asymmetry is near 1, Vzz's sign and axis say little."]}, "run_times": {"this_property": ["r²SCAN single point with electric field gradients (14 atoms, 648 k-points): 90 s on 4 vCPUs (Intel Xeon).", "r²SCAN single point with electric field gradients on a coarser k-mesh as a check (14 atoms, 300 k-points): 30 s on 4 vCPUs (Intel Xeon).", "r²SCAN single point (14 atoms, 300 k-points): 27 s on 4 vCPUs (Intel Xeon).", "Together these used 9.8 vCPU-minutes."]}}